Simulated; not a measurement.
{"formula": "Na3Np3SnS8", "space_group": "R-3m", "property": "band gap", "method": {"name": "HSE06, without phonons or spin–orbit coupling", "program": "dft", "known_error": "In our tests HSE06 left no gap in two magnets that are measured to have one of about 1 eV or more."}, "notes": ["The calculation keeps the crystal's symmetry, so it could miss a gap that needs orbitals or charges to order, or atoms to pair.", "The remaining notes are on the crystal's structure and ground state.", "A partly filled 5f shell has several states in r²SCAN, and a calculation can end in one that is up to 0.1 eV per atom above the lowest, with another gap and another ranking of the magnetic orders.", "The ground state's moments on neptunium are the spins alone, without the orbital moments that spin–orbit coupling brings. The real moments on neptunium, and their order, may be quite different, or they may vanish.", "r²SCAN can give a metal moments that are too large, or that the real one lacks, and can choose the wrong order."], "values": {"band_gap_eV": 0.0}, "structure": {"cell": {"a": 8.094, "c": 19.769}, "sites": [["Na", "9d", 0.5, 0, 0.5], ["Np", "9e", 0.5, 0, 0], ["Sn", "3a", 0, 0, 0], ["S", "6c", 0, 0, 0.2562], ["S", "18h", 0.1745, 0.8255, 0.5933]], "relaxed_in": "r²SCAN", "starting_structure": "a calculated one from the Alexandria database"}, "ground_state": {"method": "r²SCAN", "program": "dft", "energy_above_hull_meV_per_atom": 41, "band_gap_eV": 0.0, "band_gap_with_spin_orbit_eV": 0.0, "magnetic_order": "ferromagnetic"}, "notes_on_the_results": {"notes": ["It isn't counted as a half-metal in HSE06: the minority spin has a gap of 1.73 eV, but the Fermi level lies at or beyond its upper edge.", "The remaining notes are on the crystal's structure and ground state.", "The ground state's Fermi level lies about 0.7 eV below a gap of about 0.4 eV, with 2 holes between them for every 15 atoms. r²SCAN puts the filled 5f levels of neptunium too high and the empty ones too low, which can close a gap, and then makes its magnetic order unreliable.", "Spin–orbit coupling takes the ground state's density of states at the Fermi level from 0.31 to 0.40 per eV per atom."]}, "run_times": {"this_property": ["HSE06 single point with band energies (15 atoms, 50 k-points, bands at 5 k-points, spin-polarised): 20 min on 16 vCPUs (Intel Xeon).", "HSE06 single point with band energies (15 atoms, 50 k-points, bands at 5 k-points, spin-polarised): 14 min on 32 vCPUs (Intel Xeon).", "PBEsol+U single point, 3 runs (15 atoms, 9 k-points, spin-polarised): 23 s to 2.8 min each on 4 vCPUs (Intel Xeon), summing to 3.6 min.", "PBEsol+U search for the lowest filling of the orbitals (15 atoms, 9 k-points, spin-polarised, light settings): 3.2 min on 4 vCPUs (Intel Xeon).", "Together these used 14 vCPU-hours."]}}